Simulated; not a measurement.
{"formula": "CuGaTeSe", "space_group": "R3m", "property": "lattice thermal conductivity", "of": {"temperature_K": 600}, "method": {"name": "the phonons' Boltzmann equation with three-phonon, four-phonon and isotope scattering but none by electrons, and wave-like tunnelling between branches, on forces from r²SCAN+rVV10", "program": "The DFT code, phono3py 4.13 and FourPhonon 1.3, with our own scripts for the force constants", "known_error": "In our tests near 300 K, some in PBEsol, crystals that were too anharmonic for this method or had imaginary modes came out at 0.3 to 4 times the measured value."}, "notes": ["Te and Se are ordered here on sites with like surroundings, over which a real sample may mix them at random. The conductivity is the ordered model's. Scattering by disorder is left out, so the disordered alloy's may be several times lower, above all where it mixes unlike masses.", "The supercells' electrons are smeared by 0.2 eV, which weakens any anomaly that comes from the Fermi surface.", "Wavevectors q are in the reciprocal axes of the conventional cell.", "The values leave out spin–orbit coupling.", "The remaining notes are on the crystal's structure and ground state.", "r²SCAN+rVV10 puts Cu's and Ag's filled d levels too high, so such a compound's gap is typically 0.6 to 1.1 eV too narrow, and can close."], "caution": "Some of these results are doubtful; see the notes after them.", "values": {"conductivity_W_per_m_K": null}, "structure": {"cell": {"a": 4.142, "c": 19.893}, "sites": [["Cu", "3a", 0, 0, 0], ["Ga", "3a", 0, 0, 0.4973], ["Te", "3a", 0, 0, 0.3687], ["Se", "3a", 0, 0, 0.8782]], "relaxed_in": "r²SCAN+rVV10", "starting_structure": "a calculated one from the Alexandria database"}, "ground_state": {"method": "r²SCAN+rVV10", "program": "dft", "energy_above_hull_meV_per_atom": 114, "magnetic_order": "none"}, "notes_on_the_results": {"notes": ["The conductivity isn't settled, since in displacements as large as thermal motion's at 600 K the cubic forces are 32.4% of the harmonic ones, and we trust force constants of the lattice at rest only up to 30%. Its phonons' widths are on average 5.1% of their frequencies. The fitted force constants give no imaginary phonon.", "The solution itself came to 2.96 W/(m K), as a mean over directions. That and the figures below may be far off, and count as no values. In our tests, crystals that were too anharmonic mostly came out at 0.4 to 0.9 times their measured conductivities, but CuI at 4 times. The force constants were fitted to the forces in 150 randomly displaced supercells, without the long-range forces of Born charges, which need a gap.", "By direction, the solution came to 2.89 W/(m K) in the plane of a and b, and 3.11 along c.", "In r²SCAN+rVV10 the crystal has no gap, or one of under 0.1 eV. Heat that electrons carry, which is most of a good metal's, is left out, and so is their scattering of phonons. In our test, InAs, InSb and black phosphorus, whose calculated gaps are under 0.1 eV, came within 13% of their measured conductivities. Cu, TiC and θ-TaN came within 15% of the lattice's part in published calculations that have that scattering, but W was 4 times as high. Al was about 2 to 3.5 times as high as published even without it. TiN, HfN, TaC and NbC, which were checked for their high values, were 4 to 9 times as high as published lattice parts.", "The heat capacity is 1.66 MJ/(m³ K). In displacements as large as classical thermal motion's, the cubic forces are 32% of the harmonic ones. The strongest bonds set that figure, which says little of a loosely held atom. Over all the modes, most of which carry little heat, the phonons' widths are on average 5.1% of their frequencies, and would be 3.1% without four-phonon scattering. Four-phonon collisions make 21% of the scattering of those that carry the heat.", "Half of the heat is carried by phonons below 39 cm⁻¹, and nine tenths below 79, in a spectrum that reaches 233. Half is carried by free paths of over 18 nm, in modes that hold 1.8% of the heat capacity. Half is carried by phonons that are faster than 1.9 km/s, and half by those that live longer than 9.6 ps. These medians follow whichever modes still carry the heat, so more scattering can raise them.", "By frequency, in steps of 20 cm⁻¹ from zero, the shares of the heat are 26, 24, 27, 13, 4 and 3%, with 3% above 120. By branch, counted from the lowest at each wavevector, the first 6 carry 26, 34, 16, 8, 13 and 2%, and the other 6 together 1%.", "These are the 8 modes with the largest shares of the heat on this mesh of 3,249 wavevectors, each with its number of equivalent wavevectors, its frequency, speed and lifetime, and their joint share: branch 2 at q = (1/19, 0, 0), ×6, 9 cm⁻¹, 2.1 km/s, 360 ps, 7.3%; branch 3 at q = (1/19, 0, 0), ×6, 19 cm⁻¹, 3.9 km/s, 42 ps, 2.9%; branch 3 at q = (1/19, 0, 1/3), ×6, 29 cm⁻¹, 3.9 km/s, 40 ps, 2.8%; branch 1 at q = (1/19, 0, 0), ×6, 8 cm⁻¹, 1.9 km/s, 160 ps, 2.7%; branch 1 at q = (0, 0, 1/3), ×2, 11 cm⁻¹, 1.8 km/s, 300 ps, 2.0%; branch 2 at q = (0, 0, 1/3), ×2, 11 cm⁻¹, 1.8 km/s, 300 ps, 2.0%; branch 3 at q = (0, 1/19, 1/3), ×6, 30 cm⁻¹, 3.9 km/s, 27 ps, 1.9%; branch 3 at q = (1/19, 1/19, 1/3), ×12, 39 cm⁻¹, 3.7 km/s, 13 ps, 1.3%. The modes nearest Γ also stand for the longer waves that the mesh misses, so their shares, and those of the lowest frequencies, depend on the mesh. The four-phonon rates are sampled at random, so the lifetime and share of a mode that is scattered mostly that way can be far off.", "It would be 29% higher without four-phonon scattering, 1% higher with one isotope of each element, and 2% lower by relaxation times, which treat every collision as resisting the flow. Tunnelling between modes gives 4% of it, or 0.11 W/(m K), which is left out of the shares of the heat above. Our own correction for the longest sound waves, which phono3py's mesh samples poorly, gives 11% of the conductivity. In grains of 100 nm, whose walls scatter every phonon, it is 2.07 W/(m K), or 70% as much. That includes 0.10 W/(m K) of tunnelling, which was calculated again with the walls' scattering added to the modes' widths. Of the heat in those grains, tunnelling aside, half is carried below 50 cm⁻¹ and nine tenths below 91, and the lowest three branches carry 68%. With tunnelling, the conductivity within such a grain is 2.12 W/(m K) along a, 2.12 along b and 1.96 along c. Tunnelling isn't calculated again for the mean values without four-phonon scattering and with one isotope of each element, but is held at 0.11 W/(m K).", "By the fitted force constants, the lowest optical mode at Γ is 42 cm⁻¹, moving the atoms mostly perpendicular to c, with 29% of its kinetic energy on Ga, 28% on Te, 27% on Se and 16% on Cu; and the lowest mode of the waves that double the cell, at q = (0, 0, 3/2), is 32 cm⁻¹, moving the atoms mostly perpendicular to c, with 65% of its kinetic energy on Te and 35% on Cu. Under 40 cm⁻¹ the fit can be off by tens of cm⁻¹, and can hide a weak instability. A mode can be low because its atoms are heavy, so these shares needn't show which atom is held most loosely.", "At 600 K its phonons are strongly damped. Heat then also shifts their frequencies, which is left out, and can change the value by a third or more.", "A separate calculation of its harmonic spectrum, by frozen waves, found no imaginary mode at its own wavevectors.", "The remaining notes are on the crystal's structure and ground state.", "Another structure of this formula, one from the Materials Project in space group I2_12_12_1, lies 91 meV per atom below the crystal.", "Spin–orbit coupling takes the ground state's density of states at the Fermi level from 0.24 to 0.18 per eV per atom."]}, "run_times": {"this_property": ["Drawing of randomly displaced supercells: 1 s on 4 vCPUs (Intel Xeon).", "r²SCAN+rVV10 single point, 150 runs: from 6 s (16 atoms, 48 k-points) to 86 s (32 atoms, 75 k-points) on 16 vCPUs, summing to 53 min.", "r²SCAN+rVV10 single point, 4 runs (16 atoms, 3×3×3 k-mesh): 17 to 20 s each on 4 vCPUs (Intel Xeon), summing to 71 s.", "phono3py and FourPhonon, phonon Boltzmann transport with three-phonon scattering and randomly sampled four-phonon processes, after a fit of force constants to given forces (4 atoms, 3,249 three-phonon q-points): 2.4 min on 16 vCPUs (Intel Xeon).", "Together these used 15 vCPU-hours."]}}